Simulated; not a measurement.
{"formula": "Ti2CoNi", "space_group": "P4/mmm", "property": "optical response and colour of a metal", "method": {"name": "r²SCAN", "program": "dft", "known_error": "In our tests on 21 metals, its reflectance near 633 nm missed the measured one by 4 percentage points in the median, but by 19 to 28 in copper, TiN and AuAl₂, and in an earlier test by 38 in VN."}, "notes": ["The spectrum is that of independent particles, without local fields or spin–orbit coupling. The free electrons' damping isn't calculated, but taken as 0.1 eV. The transitions between bands are smeared by 0.1 eV, and their lifetimes, which would smooth peaks and dips, are left out.", "A reflectance is a flat surface's at normal incidence, and the colour is that of its mirror reflection in daylight. They and ε are means over polarisations. The film is free-standing and has that mean ε, and the sunlight is AM1.5G. The sphere is far smaller than the wavelength, and a value for a range is a mean over photon energy. The dip is the lowest clear local minimum from 390 to 750 nm, and its place is only rough.", "These are the figures of the magnetic order that is given, and can change much with that order. The plasma energy and colour can be far off if the moments are false.", "The lowest plasmon is taken as the first energy at which ε₁ rises through zero with an ε₂ under 2, or under 5 if that zero is sharp. The strongest peak of energy loss can lie far higher. Over 8 eV ε₁ often grazes zero, so the plasmon can be many eV wide, and another zero could have counted. Its energy hasn't been tested against measurement.", "The remaining notes are on the crystal's structure and ground state.", "r²SCAN puts the magnetic metals Cr, Fe and Co too low in energy beside many of their compounds, so one that has been made can seem unstable, most of all where that element is among its competing phases.", "r²SCAN can give a metal moments that are too large, or that the real one lacks, and can choose the wrong order."], "caution": "The crystal's structure or ground state is in some doubt; see the notes after the results.", "structure": {"cell": {"a": 4.238, "c": 2.977}, "sites": [["Ti", "2e", 0, 0.5, 0.5], ["Co", "1a", 0, 0, 0], ["Ni", "1c", 0.5, 0.5, 0]], "relaxed_in": "r²SCAN", "starting_structure": "a calculated one from the Alexandria database"}, "values": {"unscreened_plasma_energy_of_free_electrons_eV": 3.72, "polarisation_of_plasmon_and_onset": "along c", "lowest_plasmon_eV": 8.31, "interband_onset_eV": null, "reflectance_percent": {"450 nm": 51, "550 nm": 42, "633 nm": 44, "650 nm": 44}, "permittivity_at_633_nm": {"ε1": 4.4, "ε2": 14}, "dip_in_reflectance": {"wavelength_nm": 560, "reflectance_percent": 41}, "interband_ε2": {"0.5 eV": 99, "0.75 eV": 48, "1 eV": 30, "1.25 eV": 22, "1.5 eV": 16, "2 eV": 14, "3 eV": 25, "5 eV": 11}, "colour_CIELAB": {"L*": 71, "a*": 3, "b*": -8, "C*": 9}, "sunlight_absorbed_by_an_opaque_piece_percent": 45, "daylight_through_a_10_nm_film_percent": 30, "width_of_hyperbolic_range_eV": null, "absorption_of_a_small_sphere_in_water_um2_per_um3": {"400 to 700 nm": 10, "700 to 1350 nm": 7.0}, "mean_interband_ε2_from_800_to_2500_nm": 37}, "ground_state": {"method": "r²SCAN", "program": "dft", "energy_above_hull_meV_per_atom": 47, "magnetic_order": "antiferromagnetic"}, "notes_on_the_results": {"notes": ["The free electrons' plasma energy is 3.72 eV (3.2 across c and 4.6 along c). The plasmon is given for light polarised along c, where the crystal conducts best. That polarisation's ε₁ first rises through zero at 1.48 eV, but with an ε₂ of 16 that is too damped to count as a plasmon. The lowest zero that is sharp, or has little loss, is the plasmon at 8.31 eV.", "Up to 8 eV, the mean ε₂ of the transitions between bands has local peaks of 25 at 3.0 eV and 4.9 at 7.0 eV. For light polarised along c, the ε₂ of the transitions between bands is already over 1 at 0.3 eV, the lowest energy that is looked at, so no onset is given. A clear window, in which it stays under 1 just above the plasmon, is looked for only where the plasmon lies under 5 eV.", "At 633 nm, depending on the polarisation, it reflects 45% across c and 40% along c, a contrast of 6 points by the unrounded values.", "Between 0.5 and 5 eV, a small sphere of it in water absorbs with its most prominent peak at 1.92 eV, where its cross-section for each volume is 11 μm² per μm³ and ε is 2.3 + 15i for the polarisation that absorbs most. By 5 eV that cross-section has risen further, to 44. The sphere's plasmon needs ε₁ near −3.5 and a small ε₂.", "From 3.50 eV to 3.92 eV, ε₁ is negative for one polarisation and positive for another, and that is the widest of several such stretches. But to count as hyperbolic it has to be larger in size than ε₂ in both, and no such range is 0.05 eV wide. Within that stretch it comes nearest at 3.80 eV, where ε is −1.5 + 18i across c and 0.83 + 18i along c.", "The order of its spins splits polarisations that the structure makes alike, so its contrast between polarisations and any hyperbolic range may owe something to that order, and aren't given as values.", "The remaining notes are on the crystal's structure and ground state.", "Another structure of this formula, one from the Materials Project in space group P4/mmm too but with its atoms arranged differently, lies 8 meV per atom below the crystal."]}, "run_times": {"this_property": ["r²SCAN single point with independent-particle optics (8 atoms, 1,920 k-points, 480-point k-mesh for the optics, 135 bands, k·p interpolation between the k-points, spin-polarised): 2.6 min on 16 vCPUs (Intel Xeon)."]}}